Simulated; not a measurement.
{"formula": "La3Ru2Cu", "space_group": "P4/mmm", "property": "relaxed structure and formation energy", "method": {"name": "r²SCAN", "program": "dft", "known_error": "On alloys and other crystals with few anions or none in our tests, it missed measured formation enthalpies by 0.05 eV per atom and volumes by 1.5% on average. Its competing phases and elements may have used any of our builds. Put on one zero, their energies agreed within 0.13 meV per atom in nine of ten, but about one magnetic run in fifty ended in another state."}, "notes": ["A learned potential took the relaxation's first steps, and DFT finished it. No distortion of lower symmetry was looked for, except any that an order of spins or orbitals brings, so the crystal may be unstable against one.", "The hull is built from a list of measured and predicted phases of these elements, in the same method. Most of those were relaxed by a learned potential and then loosely by DFT, which in a few left the potential's cell as it was.", "In our tests the cohesive energies of 22 transition metals missed by 0.4 eV per atom on average, and a compound carries its elements' errors in proportion.", "The states at the Fermi level are averaged over about 0.1 eV.", "A label such as La1 counts that element's sites, in the structure's order.", "The formation energy is relative to double hcp La, hcp Ru and fcc Cu.", "Our list of phases has no other structure of this formula, so none was compared."], "structure": {"cell": {"a": 3.517, "c": 11.171}, "sites": [["La", "1a", 0, 0, 0], ["La", "2g", 0, 0, 0.3212], ["Ru", "2h", 0.5, 0.5, 0.1691], ["Cu", "1d", 0.5, 0.5, 0.5]], "relaxed_in": "r²SCAN", "before_relaxation": {"source": "a calculated one from the Alexandria database", "space_group": "P4/mmm", "cell": {"a": 3.526, "c": 11.257}, "sites": [["La", "1a", 0, 0, 0], ["La", "2g", 0, 0, 0.3204], ["Ru", "2h", 0.5, 0.5, 0.169], ["Cu", "1d", 0.5, 0.5, 0.5]]}}, "values": {"formation_energy_eV_per_atom": -0.144, "energy_above_hull_meV_per_atom": 108, "cohesive_energy_eV_per_atom": 4.86, "band_gap_eV": 0.0, "states_at_fermi_level_per_eV_per_atom": 0.4, "unenhanced_sommerfeld_coefficient_mJ_per_K2_per_mol_of_atoms": 0.95, "density_g_per_cm3": 8.2, "volume_Å3_per_atom": 23.03, "magnetic_order": "none", "dimensions_of_bonding": 3, "is_polar": false, "nearest_neighbours_Å": {"La–Ru": 3.01, "La–Cu": 3.19}, "neighbours": {"La1": "8 Ru at 3.12 Å and 6 La (4 at 3.52 and 2 at 3.59 Å)", "La2": "4 Ru at 3.01 Å, 4 Cu at 3.19 Å and 6 La (4 at 3.52, 1 at 3.59 and 1 at 4.00 Å)", "Ru": "8 La (4 at 3.01 and 4 at 3.12 Å) and 4 Ru at 3.52 Å", "Cu": "8 La at 3.19 Å and 4 Cu at 3.52 Å"}, "shortest_distances_of_other_pairs_Å": {"Ru–Cu": 3.7}, "lowest_mixture_of_other_formulas": [{"formula": "La2Ru", "space_group": "Pnma", "share_of_atoms": 0.4, "formation_energy_eV_per_atom": -0.319, "structure_is_from": "OQMD"}, {"formula": "LaRu", "space_group": "P6_3/mmc", "share_of_atoms": 0.4, "formation_energy_eV_per_atom": -0.244, "structure_is_from": "OQMD"}, {"formula": "LaCu5", "space_group": "P6/mmm", "share_of_atoms": 0.2, "formation_energy_eV_per_atom": -0.137, "structure_is_from": "the Materials Project"}], "energy_above_that_mixture_meV_per_atom": 108}, "notes_on_the_results": {"notes": ["No lower state came from starting with parallel or opposed spins."]}, "run_times": {"relaxation_and_ground_state": ["The learned potential PET-MAD, first guess at the structure, which DFT may not use (6 atoms): 13 s on 4 vCPUs (AMD EPYC).", "r²SCAN single point, 11 runs: from 11 s (6 atoms, 256 k-points, light settings) to 46 s (12 atoms, 128 k-points, spin-polarised, light settings) on 4 vCPUs (AMD EPYC), summing to 3.6 min.", "r²SCAN relaxation (6 atoms, 288 k-points, 5 steps): 23 s on 4 vCPUs (AMD EPYC).", "r²SCAN single point with band energies (6 atoms, 324 k-points, bands at 170 k-points): 20 s on 4 vCPUs (AMD EPYC).", "Together these used 18 vCPU-minutes."]}}